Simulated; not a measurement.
{"formula": "Nb2WSe4S2", "space_group": "R3m", "property": "magnetic moments under pressure", "method": {"name": "r²SCAN+rVV10, from cells of slightly less and more volume with the shape and atoms relaxed, at 0 K", "program": "dft", "known_error": "In our tests of r²SCAN on three strongly magnetic metals, the net moment's fall with pressure was within 12% of the measured one in two of them, but three times too small in YFe₂, and in 29 crystals whose d ln m/d ln V was 1 or more, another meta-GGA found no magnetic order in half, and typically differed by a factor of two in the rest."}, "notes": ["Its molecules, chains or layers are only weakly bound to one another, so the modulus, and any slope per GPa, is rough.", "The values leave out spin–orbit coupling."], "caution": "The crystal's structure or ground state is in some doubt; see the notes after the results.", "values": {"log_moment_slope_with_log_volume": 0.77, "hydrostatic_bulk_modulus_GPa": 38.7}, "structure": {"cell": {"a": 3.358, "c": 57.637}, "sites": [["Nb", "3a", 0, 0, 0], ["Nb", "3a", 0, 0, 0.219], ["W", "3a", 0, 0, 0.4434], ["Se", "3a", 0, 0, 0.3038], ["Se", "3a", 0, 0, 0.3629], ["Se", "3a", 0, 0, 0.8561], ["Se", "3a", 0, 0, 0.9153], ["S", "3a", 0, 0, 0.084], ["S", "3a", 0, 0, 0.1362]], "relaxed_in": "r²SCAN+rVV10", "starting_structure": "a calculated one from the Alexandria database"}, "ground_state": {"method": "r²SCAN+rVV10", "program": "dft", "energy_above_hull_meV_per_atom": 57, "magnetic_order": "antiferromagnetic"}, "notes_on_the_results": {"notes": ["With 2% less and more volume (steps of 0.02 in ln V), and the shape and atoms relaxed, in the same magnetic order, the pressure changes by +0.87 and −0.68 GPa, which is a bulk modulus of 38.7 GPa. Each 1% of volume changes a by 0.13% and c by 0.75%.", "The integral of the spin density's size, which is 0.16 μB per atom, changes by −1.67% when squeezed and by +1.43% when stretched, so d ln m/d ln V is 0.77.", "The remaining notes are on the crystal's structure and ground state.", "The crystal's relaxation began in space group P3m1 with 9 atoms in the primitive cell, and didn't keep that symmetry.", "DFT often gives a metal weak moments that the real one lacks, so this one's may not be real.", "The ground state's bands, in r²SCAN+rVV10, touch or overlap only slightly, and that functional can close a real gap."]}, "run_times": {"this_property": ["r²SCAN+rVV10 relaxation in a fixed cell, 7 runs (36 atoms, 160 k-points, spin-polarised): from 1.9 min (1 step) to 17 min (5 steps) on 16 vCPUs, summing to 63 min."]}}